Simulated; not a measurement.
{"formula": "La2HgC2", "space_group": "C2/c", "property": "relaxed structure and formation energy", "method": {"name": "r²SCAN", "program": "our DFT code", "known_error": "On alloys and other crystals with few anions or none in our tests, it missed measured formation enthalpies by 0.05 eV per atom and volumes by 1.5% on average. Its competing phases and elements may have used any of our builds. Put on one zero, their energies agreed within 0.13 meV per atom in nine of ten, but about one magnetic run in fifty ended in another state."}, "notes": ["The values with spin–orbit coupling rest on a further run, with no atom moved. All the others leave it out. In our tests on six compounds, our DFT code and VASP differed by 0.01 eV per atom on average in the coupling's effect on the formation energy.", "The hull is built from a list of measured and predicted phases of these elements, in the same method. Most of those were relaxed by a learned potential and then loosely by DFT, which in a few left the potential's cell as it was.", "The states at the Fermi level are averaged over about 0.1 eV.", "Our list of phases has no other structure of this formula, so none was compared."], "values": {"formation_energy_eV_per_atom": -0.45, "energy_above_hull_meV_per_atom": 0, "cohesive_energy_eV_per_atom": 5.16, "band_gap_eV": 0.0, "states_at_fermi_level_per_eV_per_atom": 0.34, "unenhanced_sommerfeld_coefficient_mJ_per_K2_per_mol_of_atoms": 0.8, "density_g_per_cm3": 7.37, "volume_Å3_per_atom": 22.64, "magnetic_order": "none", "formation_energy_with_spin_orbit_eV_per_atom": -0.468, "band_gap_with_spin_orbit_eV": 0.0, "states_at_fermi_level_with_spin_orbit_per_eV_per_atom": 0.32, "dimensions_of_bonding": 3, "is_polar": false, "nearest_neighbours_Å": {"C–C": 1.34, "La–C": 2.48, "La–Hg": 3.25}, "neighbours": {"La": "5 C at 2.48 to 2.86 Å, 3 Hg (1 at 3.25, 1 at 3.28 and 1 at 3.54 Å) and 5 La (2 at 3.76, 2 at 3.85 and 1 at 4.04 Å)", "Hg": "6 La (2 at 3.25, 2 at 3.28 and 2 at 3.54 Å)", "C": "1 C at 1.34 Å and 5 La at 2.48 to 2.86 Å"}, "shortest_distances_of_other_pairs_Å": {"Hg–Hg": 3.7}, "lowest_mixture_of_other_formulas": [{"formula": "LaC2", "space_group": "C2/c", "share_of_atoms": 0.6, "formation_energy_eV_per_atom": -0.324, "structure_is_from": "Alexandria"}, {"formula": "LaHg", "space_group": "Pm-3m", "share_of_atoms": 0.4, "formation_energy_eV_per_atom": -0.581, "structure_is_from": "the Materials Project"}], "energy_above_that_mixture_meV_per_atom": -23}, "structure": {"cell": {"a": 16.604, "b": 4.222, "c": 7.119, "beta": 114.87}, "sites": [["La", "8f", 0.1512, 0.1749, 0.0896], ["Hg", "4e", 0, 0.3809, 0.25], ["C", "8f", 0.2259, 0.3671, 0.5139]], "relaxed_in": "r²SCAN", "before_relaxation": {"source": "a calculated one from the Alexandria database", "space_group": "C2/c", "cell": {"a": 16.783, "b": 4.225, "c": 7.102, "beta": 114.71}, "sites": [["La", "8f", 0.153, 0.1744, 0.0903], ["Hg", "4e", 0, 0.3787, 0.25], ["C", "8f", 0.2262, 0.3687, 0.514]]}}, "notes_on_the_results": {"notes": ["DFT reaches this structure both by itself and after a learned potential has taken the relaxation's first steps. No distortion of lower symmetry was looked for, except any that an order of spins or orbitals brings, so the crystal may be unstable against one.", "Through its 5 C, La shares faces with 2 La, edges with 5 La, and corners with 4 La (La–C–La 107 to 115°). That count leaves out Hg.", "The formation energy is relative to double hcp La, solid Hg and graphite.", "The LaC₂ in the mixture lies 2 meV per atom below a measured form, which is in space group I4/mmm (COD 4124622).", "No lower state came from starting with parallel spins."]}, "run_times": {"relaxation_and_ground_state": ["The learned potential PET-MAD, first guess at the structure, which DFT may not use (10 atoms): 15 s on 4 vCPUs (AMD EPYC).", "Our DFT code, r²SCAN single point, 3 runs (10 atoms): from 20 s (135 k-points, light settings) to 25 s (48 k-points, spin-polarised) on 4 vCPUs (Intel Xeon), summing to 69 s.", "Our DFT code, r²SCAN single point, 3 runs (10 atoms): from 13 s (135 k-points, spin-polarised, light settings) to 14 s (384 k-points) on 16 vCPUs (Intel Xeon), summing to 40 s.", "Our DFT code, r²SCAN relaxation, 2 runs (10 atoms): 11 s (60 k-points, 4 steps) and 25 s (200 k-points, 8 steps) on 16 vCPUs (Intel Xeon).", "Our DFT code, r²SCAN single point with band energies (10 atoms, 192 k-points, bands at 282 k-points): 17 s on 16 vCPUs (Intel Xeon).", "Our DFT code, r²SCAN single point with density of states (10 atoms, 80 k-points, 640-point k-mesh for the density of states): 14 s on 16 vCPUs (Intel Xeon).", "Our DFT code, r²SCAN+SOC single point with density of states (10 atoms, 80 k-points, 640-point k-mesh for the density of states): 70 s on 16 vCPUs (Intel Xeon).", "Together these used 53 vCPU-minutes."]}}